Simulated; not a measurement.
{"formula": "Sr2CaAl2As4", "space_group": "C2/m", "property": "Seebeck coefficient against doping and temperature", "of": {"carriers": "electrons"}, "method": {"name": "Boltzmann equation at a constant relaxation time, on r²SCAN's bands with spin–orbit coupling and without rVV10", "program": "The DFT code and BoltzTraP2 26.3.1", "known_error": "In our tests on 18 doped crystals with gaps under 1 eV in r²SCAN, it missed 76 measured coefficients by 24 μV/K in the median, and nine in ten by under 100."}, "notes": ["BoltzTraP2 interpolated the bands from 452 k-points that symmetry leaves distinct, and misses further points near the edges by about 1 meV.", "The undoped values hang on the gap, and the coefficient above all on the assumption that electrons and holes have the same relaxation time. At 300 K they hold only for a perfect crystal, since a real one's defects can outnumber so few carriers. At 300 K the coefficient can be tens of μV/K off, since the sums count no state over 18 kT from the Fermi level.", "Each mass is that of one parabolic band with as many electrons and the same conductivity or Seebeck coefficient. Those are of the electrons alone, and count the undoped crystal's own among them.", "While one sign of carrier conducts, the coefficient depends on how the relaxation time changes with energy, and not on its length. The second set of values has scattering in proportion to the density of states, which in doped crystals missed measurements by more, nearly always falling short, and sometimes had the wrong sign.", "Doping only moves the Fermi level in the static crystal's bands, which is crude at 10²¹ per cm³. Phonon drag and polarons are left out, and whether the crystal can be so doped or so heated isn't calculated."], "caution": "Some of these results are doubtful; see the notes after them.", "values": {"net_doping_per_cm3": [1e+18, 1e+19, 1e+20, 1e+21], "seebeck_coefficient_microvolt_per_K": {"300 K": [-397, -209, -74, -21], "600 K": [-462, -305, -140, -49], "900 K": [-198, -333, -193, -75]}, "seebeck_coefficient_with_scattering_by_density_of_states_microvolt_per_K": {"300 K": [-339, -157, -37, 8], "600 K": [-420, -239, -78, 1], "900 K": [-306, -279, -117, -7]}, "seebeck_coefficient_by_axis_microvolt_per_K": {"best conducting": {"300 K": [-400, -212, -77, -18], "600 K": [-492, -311, -146, -42], "900 K": [-371, -362, -199, -65]}, "second": {"300 K": [-386, -198, -61, -45], "600 K": [-337, -280, -111, -103], "900 K": [202, -192, -157, -144]}, "third": {"300 K": [-392, -203, -63, -92], "600 K": [-386, -285, -112, -133], "900 K": [67, -245, -164, -149]}}, "conductivity_over_relaxation_time_1e18_per_ohm_m_s": {"300 K": [0.096, 0.95, 8.8, 66], "600 K": [0.097, 0.9, 8.4, 63], "900 K": [0.38, 0.93, 8.0, 59]}, "conductivity_over_relaxation_time_by_axis_1e18_per_ohm_m_s": {"best conducting": {"300 K": [0.22, 2.2, 21, 190], "600 K": [0.23, 2.2, 21, 170], "900 K": [0.77, 2.3, 20, 160]}, "second": {"300 K": [0.045, 0.43, 3.4, 7.3], "600 K": [0.044, 0.36, 3.0, 11], "900 K": [0.27, 0.37, 2.5, 13]}, "third": {"300 K": [0.019, 0.19, 1.5, 4.1], "600 K": [0.019, 0.16, 1.4, 6.2], "900 K": [0.093, 0.16, 1.2, 7.5]}}, "undoped_seebeck_coefficient_microvolt_per_K": {"300 K": -321, "600 K": -174, "900 K": -138}, "undoped_seebeck_coefficient_with_scattering_by_density_of_states_microvolt_per_K": {"300 K": -754, "600 K": -410, "900 K": -291}, "undoped_seebeck_coefficient_by_axis_microvolt_per_K": {"best conducting": {"300 K": -842, "600 K": -471, "900 K": -349}, "second": {"300 K": 445, "600 K": 316, "900 K": 266}, "third": {"300 K": 225, "600 K": 168, "900 K": 138}}, "undoped_conductivity_over_relaxation_time_1e18_per_ohm_m_s": {"300 K": 5.4e-05, "600 K": 0.032, "900 K": 0.35}, "undoped_conductivity_over_relaxation_time_by_axis_1e18_per_ohm_m_s": {"best conducting": {"300 K": 9.4e-05, "600 K": 0.058, "900 K": 0.68}, "second": {"300 K": 5.2e-05, "600 K": 0.029, "900 K": 0.29}, "third": {"300 K": 1.7e-05, "600 K": 0.0095, "900 K": 0.095}}, "undoped_carriers_of_each_sign_per_cm3": {"300 K": 380000000000000.0, "600 K": 2.4e+17, "900 K": 2.8e+18}, "fermi_level_above_the_conduction_band_bottom_eV": {"300 K": [-0.05, 0.02, 0.15, 0.5], "600 K": [-0.16, -0.04, 0.13, 0.48], "900 K": [-0.21, -0.12, 0.09, 0.45]}, "conductivity_mass_in_electron_masses": {"300 K": [0.29, 0.3, 0.32, 0.43], "600 K": [0.31, 0.31, 0.33, 0.45], "900 K": [0.33, 0.34, 0.35, 0.48]}, "seebeck_mass_in_electron_masses": {"300 K": [0.47, 0.48, 0.55, 0.69], "600 K": [0.53, 0.53, 0.6, 0.82], "900 K": [0.59, 0.6, 0.65, 0.86]}, "highest_power_factor_over_relaxation_time_1e10_W_per_m_K2_s": {"300 K": 5.9, "600 K": 19, "900 K": 37}, "doping_at_that_power_factor_per_cm3": {"300 K": 5e+20, "600 K": 4e+20, "900 K": 4e+20}, "seebeck_coefficient_at_that_power_factor_microvolt_per_K": {"300 K": -41, "600 K": -81, "900 K": -110}, "with_a_coefficient_of_at_least_100_microvolt_per_K": {"highest_power_factor_over_relaxation_time_1e10_W_per_m_K2_s": {"300 K": 4.9, "600 K": 18}, "doping_at_that_power_factor_per_cm3": {"300 K": 4e+19, "600 K": 2e+20}, "seebeck_coefficient_at_that_power_factor_microvolt_per_K": {"300 K": -118, "600 K": -101}}, "gap_of_these_bands_eV": 0.55}, "structure": {"cell": {"a": 15.612, "b": 4.059, "c": 7.527, "beta": 109.82}, "sites": [["Sr", "4i", 0.1222, 0, 0.5422], ["Ca", "2a", 0, 0, 0], ["Al", "4i", 0.3291, 0, 0.0195], ["As", "4i", 0.2133, 0, 0.1954], ["As", "4i", 0.4751, 0, 0.2601]], "relaxed_in": "r²SCAN+rVV10", "starting_structure": "a calculated one from the Alexandria database"}, "ground_state": {"method": "r²SCAN+rVV10", "program": "dft", "energy_above_hull_meV_per_atom": 42, "magnetic_order": "none"}, "notes_on_the_results": {"notes": ["The undoped crystal's own electrons and holes change the coefficient by 10 μV/K or more up to 10¹⁸ per cm³ at 600 K and up to 10¹⁹ at 900 K, and the second set's often at heavier doping and lower temperature too. Those values hang on the gap, and on giving electrons and holes the same relaxation time. r²SCAN usually makes a gap too narrow. HSE06 gives these bands a gap of 0.78 eV.", "The bands have a gap of 0.55 eV, against a gap of 0.55 eV without spin–orbit coupling.", "Within 0.3 eV of their bottom, the conduction bands have minima at the zone-boundary point k = (1, 0, 0) (one valley). Here k is in the reciprocal axes of the conventional cell. Valleys with a barrier of under 15 meV between them count as one.", "The values without an axis are for grains of all orientations side by side. In so low a symmetry the axes are the conductivity's principal ones, which are found anew at each doping and temperature. It can conduct under 5% as well along the second and along the third as it does at best, so the coefficient there is of little use, and a few carriers of the other sign can set it.", "The highest power factor is sought among the dopings of 10¹⁷ to 10²¹ per cm³ that give the coefficient the carriers' own sign, and leave the Fermi level within 0.5 eV of the gap. At 300 and 600 K its coefficient is under 100 μV/K in size, so the carriers' own conduction of heat would leave a poor thermoelectric.", "The remaining notes are on the crystal's structure and ground state.", "At its size, the gap in r²SCAN+rVV10 is typically 20 to 40% too narrow, by our tests, and can be under half the real one."]}, "run_times": {"this_property": ["r²SCAN single point, 2 runs (9 atoms): 11 s (48 k-points) and 14 s (200 k-points) on 4 vCPUs (AMD EPYC).", "r²SCAN single point with band energies (9 atoms, 108 k-points, bands at 178 k-points): 13 s on 16 vCPUs (AMD EPYC).", "r²SCAN single point with band energies, 2 runs (9 atoms, 108 k-points): 14 s (bands at 26 k-points) and 17 s (bands at 32 k-points) on 4 vCPUs (AMD EPYC).", "r²SCAN+SOC single point with band energies, 3 runs (9 atoms, 80 k-points): from 23 s (bands at 58 k-points) to 39 s (bands at 260 k-points) on 16 vCPUs, summing to 87 s.", "BoltzTraP2, band interpolation and Boltzmann transport (9 atoms, 7 bands, 452 irreducible k-points): 7 s on 4 vCPUs (AMD EPYC).", "BoltzTraP2, band interpolation and search for valleys (9 atoms, 7 bands, 452 irreducible k-points): 4 s on 4 vCPUs (AMD EPYC).", "Together these used 31 vCPU-minutes."]}}